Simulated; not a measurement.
{"material": "Ti₅Si₃ on AlGaAs₂(110)", "family": "semiconductors under one contact", "design": {"semiconductor": "AlGaAs2", "face": "(110)", "contact": "Ti5Si3"}, "name": "Ti₅Si₃ on AlGaAs₂(110)", "semiconductor": "AlGaAs2", "semiconductor_face": "(110)", "contact": "Ti5Si3", "contact_structure": "Mn₅Si₃ type", "contact_space_group": "P6_3/mcm", "spin": "none, so any magnetic order is left out", "terminating_element": null, "segregated_element": null, "method": "Periodic cells of alternating semiconductor and contact, each with two interfaces and its own orientation of the contact, which takes the strain. The learned potential PET-MAD chose each cell's endings and arrangement. Our DFT code then relaxed all but the semiconductor's middle in r²SCAN (PAW, 480 eV). A barrier joins r²SCAN's Fermi level to the bulk's HSE06 band edges through the electrostatic potential in that middle, with spin–orbit coupling in the valence edge. It and the interface energy are means of the cell's two interfaces. The interface energy is against the bulk semiconductor and the strained contact, whose strain energy is the learned potential's, at the chemical potentials given, which are in the middle of any range that is left free, and against the pure element for any added atoms. That with no reservoir has each cell at the potentials that favour it least, of those that the two crystals allow with the difference between the two mixed elements held as given. A relaxation has settled once its forces are under 0.12 eV/Å and the next step promises under 0.03 eV, or once they are under 0.35 eV/Å and two steps have gained under 0.03 eV.", "check_against_measurements": {"summary": "The calculated electron barriers were compared with 84 published values, for cleanly laid metals and a few silicides on 16 semiconductors, and their difference between two semiconductors under one contact was 0.42 eV off (root mean square), or 0.38 eV without two partly finished cases. Diamond, SiC, GaN and ZnO were then set aside, as their barriers had been 0.6 to 1.2 eV off in separate checks of changing the contact, and on the other eleven it was 0.30 eV off, against 0.58 eV for predicting none, with barriers that were 0.16 eV too low on average, and nearly 0.4 eV on ZnS, ZnTe and CdTe. The difference between two contacts on one III–V crystal was worse than predicting none, and so was that between two nitrides or other such compounds on Si or Ge. On Ge, counting a later comparison, six of the seven contacts that were calculated under 0.35 eV measure 0.49 to 0.60. The ordered alloys, InAs, GaSb, AlSb, AlP, BP, BAs, BeTe, CdSe, the polar faces of CdS, compound contacts on any of these but Si and Ge, hole barriers, interface energies and the effect of changing the face are unchecked.", "properties": {"electron barrier": {"bar": "missed, with an error in a change of 0.42 eV, against a bar of 0.40 and 1.50 for predicting no change, once two partly finished cases are counted", "least_change_taken_as_resolved": "0.45 eV"}}, "failed": {"a barrier's change between two contacts on one III–V crystal": "an error in a change of 0.22 eV, against a bar of 0.40 and 0.17 for predicting no change", "a barrier's change between two nitrides or other such compounds on Si or Ge": "an error in a change of 0.36 eV, against a bar of 0.40 and 0.26 for predicting no change"}}, "notes": ["arsenic's chemical potential is against its layers as r²SCAN relaxed them, which lie much further apart than in grey arsenic", "every interface is clean and at 0 K; the search lets the outer 3 to 4 Å of each crystal mix, which for a reactive metal can take up most or all of the contact, as that may be only 11 Å thick", "the search is short and can miss the lowest arrangement, and the barriers have no image lowering or band bending", "the k-mesh is shifted to leave out the zone's centre, so states at a band's very edge aren't sampled; a negative barrier means that the Fermi level lies in the band, and its size is rough", "VASP supplied the band edges' small steps from the k-mesh to the true extrema, and the spin–orbit shift", "the two mixed elements' chemical potentials differ as the energies of formation of AlAs and GaAs do, or as nearly as the contact allows", "AlGaAs₂ is an ordered crystal, which stands for the alloy with equal parts", "a parent compound's calculated gap is 0.2 to 0.4 eV too narrow, so this crystal's is probably narrower than the real alloy's"], "caution": "Some of these results are doubtful; see the notes after them.", "electron_barrier_eV": 0.68, "hole_barrier_eV": 1.06, "hse06_band_gap_eV": 1.74, "interface_energy_J_per_m2": 0.86, "interface_energy_with_no_reservoir_J_per_m2": 1.88, "values_are": "means over the cells", "cells_without_a_result": 0, "barrier_standard_error_eV": 0.14, "barrier_standard_error_is": "from the 0.14 eV by which such a contact's cells usually scatter", "chemical_potentials_against_the_elements_eV": {"Al": -0.79, "Ga": -0.45, "As": -0.45, "Ti": -0.65, "Si": -1.08}, "cells": [{"contact_face": "(10-10)", "contact_strains_percent": [-3.9, -6.7], "area_angstrom2": 68.3, "formula": "Al21As45Ga21Si16Ti38", "electron_barrier_eV": 0.68, "hole_barrier_eV": 1.06, "interface_energy_J_per_m2": 0.86, "k_mesh": [4, 4, 1], "largest_force_eV_per_angstrom": 0.091, "relaxation_settled": true, "thickest_mixed_layer_angstrom": 2.1, "contact_atoms": 54, "contact_atoms_over_3.6_angstrom_from_the_semiconductors": 28, "structure_from_the_learned_potential": {"lattice_angstrom": [[4.015, 5.667, 0.0], [-8.029, 5.667, 0.0], [-1.959, 5.468, 39.831]], "species": ["Ti", "Ti", "Ti", "Si", "Ti", "Si", "Si", "Si", "Ti", "Ti", "Ti", "Ti", "Ti", "Ti", "As", "Ti", "As", "As", "Ga", "Ga", "Al", "As", "As", "Al", "Al", "As", "As", "As", "As", "Ga", "Ga", "Ga", "Al", "Al", "Al", "As", "As", "As", "Ga", "As", "Ga", "As", "Ga", "As", "Al", "Al", "Al", "As", "As", "As", "Ga", "As", "Ga", "As", "Ga", "As", "Al", "Al", "Al", "As", "As", "As", "Ga", "As", "Ga", "As", "Ga", "As", "Al", "Al", "Al", "As", "As", "As", "Ga", "As", "Ga", "As", "Ga", "As", "As", "As", "As", "Al", "Al", "Al", "Ga", "As", "Ga", "As", "As", "Ga", "Al", "Al", "As", "As", "Ti", "Al", "As", "As", "As", "As", "Ti", "Ti", "Ga", "Ti", "Ti", "Ti", "Ti", "Si", "Si", "Si", "Ti", "Ti", "Ti", "Ti", "Si", "Ti", "Ti", "Ti", "Ti", "Ti", "Ti", "Ti", "Ti", "Si", "Si", "Si", "Si", "Si", "Si", "Si", "Si", "Ti", "Ti", "Ti", "Ti", "Ti", "Ti", "Ti", "Ti"], "cartesian_positions_angstrom": [[1.856, 4.236, -17.047], [-6.412, 5.369, -16.857], [-2.461, 2.562, -16.883], [0.239, 2.216, -16.922], [-2.016, 7.198, -16.833], [-4.717, 7.523, -16.863], [-3.593, 5.018, -16.758], [-0.884, 4.664, -16.76], [3.118, 6.258, -15.524], [-3.723, 8.986, -15.064], [-4.735, 3.71, -14.876], [-6.319, 7.531, -14.941], [0.171, 6.016, -14.934], [-0.241, 3.287, -14.511], [2.056, 4.33, -14.521], [-2.264, 4.781, -14.427], [-2.504, 2.232, -14.232], [-1.929, 7.282, -14.093], [-4.293, 6.313, -14.424], [-7.002, 5.545, -13.647], [-6.119, 8.312, -12.307], [-0.098, 4.377, -12.117], [-3.958, 4.364, -12.121], [-1.908, 8.563, -11.945], [-2.026, 2.921, -11.857], [-3.995, 9.774, -11.872], [-1.976, 7.072, -10.025], [-6.052, 7.152, -10.093], [2.024, 7.012, -10.018], [-0.015, 5.646, -10.012], [-4.054, 5.747, -10.071], [-3.963, 11.322, -9.967], [-2.025, 2.823, -8.032], [-1.986, 8.501, -8.016], [-6.019, 8.49, -8.032], [-4.014, 4.268, -8.078], [-0.002, 4.21, -8.03], [-4.006, 9.885, -8.002], [-4.015, 5.667, -6.022], [-2.007, 7.089, -6.022], [4.015, 5.667, -6.022], [-6.022, 7.089, -6.022], [0.0, 5.667, -6.022], [-2.007, 1.422, -6.022], [-2.007, 8.5, -4.015], [2.007, 2.833, -4.015], [-2.007, 2.833, -4.015], [-4.015, 4.245, -4.015], [-4.015, 9.911, -4.015], [0.0, 4.245, -4.015], [-4.015, 5.667, -2.007], [-2.007, 7.089, -2.007], [4.015, 5.667, -2.007], [-6.022, 7.089, -2.007], [0.0, 5.667, -2.007], [-2.007, 1.422, -2.007], [-2.007, 8.5, 0.0], [-6.022, 8.5, 0.0], [-2.007, 2.833, 0.0], [-4.015, 4.245, 0.0], [-4.015, 9.911, 0.0], [0.0, 4.245, 0.0], [-4.015, 5.667, 2.007], [-2.007, 7.089, 2.007], [4.015, 5.667, 2.007], [-6.022, 7.089, 2.007], [0.0, 5.667, 2.007], [-2.007, 1.422, 2.007], [-2.007, 8.5, 4.015], [-6.022, 8.5, 4.015], [-2.007, 2.833, 4.015], [-4.015, 4.245, 4.015], [-4.015, 9.911, 4.015], [0.0, 4.245, 4.015], [-4.015, 5.667, 6.022], [-2.007, 7.089, 6.022], [4.015, 5.667, 6.022], [-6.022, 7.089, 6.022], [0.0, 5.667, 6.022], [-2.007, 1.422, 6.022], [-4.013, 4.226, 8.022], [-3.989, 9.887, 8.029], [-0.032, 4.266, 8.056], [-6.054, 8.553, 8.006], [-1.994, 8.468, 8.015], [-1.988, 2.787, 8.051], [-4.069, 5.817, 9.884], [2.079, 6.887, 10.021], [-0.06, 5.599, 10.138], [-2.015, 7.136, 10.067], [-6.107, 7.232, 10.092], [-3.784, 10.794, 10.307], [-2.35, 3.028, 11.531], [-2.447, 8.832, 11.871], [-4.208, 4.464, 11.951], [-0.245, 4.113, 12.122], [0.004, 1.308, 12.165], [-5.12, 8.107, 12.142], [2.301, 4.51, 13.44], [-6.628, 5.176, 13.708], [-1.947, 6.98, 13.695], [-2.286, 2.006, 13.809], [-2.127, 4.514, 14.017], [-4.302, 6.101, 14.068], [-6.573, 7.854, 14.288], [0.238, 5.771, 14.341], [-0.635, 8.994, 14.357], [-3.785, 8.735, 14.452], [3.392, 6.128, 14.891], [-3.604, 4.781, 16.194], [-0.756, 4.467, 16.233], [-4.792, 7.338, 16.286], [1.983, 4.154, 16.324], [-2.067, 6.958, 16.328], [-6.321, 5.167, 16.364], [-2.346, 2.367, 16.386], [0.383, 2.065, 16.442], [0.302, 6.035, 17.946], [-3.73, 8.88, 17.974], [-0.659, 8.953, 17.935], [3.365, 6.133, 18.032], [-4.183, 6.075, 18.445], [-0.186, 3.279, 18.529], [-2.188, 4.672, 18.428], [-6.187, 7.505, 18.49], [-1.931, 7.125, 18.927], [2.067, 4.294, 18.96], [-2.445, 2.211, 18.966], [-6.431, 5.045, 18.957], [-3.963, 4.275, 20.261], [0.083, 1.463, 20.372], [-0.417, 5.071, 20.33], [-4.451, 7.865, 20.334], [-0.175, 7.503, 20.837], [-4.198, 10.326, 20.829], [-2.202, 8.93, 20.771], [1.849, 6.07, 20.829], [-2.684, 6.117, 21.224], [1.354, 3.317, 21.345], [-1.701, 3.226, 21.282], [-5.732, 6.022, 21.355]]}, "structure_relaxed_in_r2scan": {"lattice_angstrom": [[4.015, 5.667, 0.0], [-8.029, 5.667, 0.0], [-1.96, 5.474, 39.832]], "species": ["Ti", "Ti", "Ti", "Si", "Ti", "Si", "Si", "Si", "Ti", "Ti", "Ti", "Ti", "Ti", "Ti", "As", "Ti", "As", "As", "Ga", "Ga", "Al", "As", "As", "Al", "Al", "As", "As", "As", "As", "Ga", "Ga", "Ga", "Al", "Al", "Al", "As", "As", "As", "Ga", "As", "Ga", "As", "Ga", "As", "Al", "Al", "Al", "As", "As", "As", "Ga", "As", "Ga", "As", "Ga", "As", "Al", "Al", "Al", "As", "As", "As", "Ga", "As", "Ga", "As", "Ga", "As", "Al", "Al", "Al", "As", "As", "As", "Ga", "As", "Ga", "As", "Ga", "As", "As", "As", "As", "Al", "Al", "Al", "Ga", "As", "Ga", "As", "As", "Ga", "Al", "Al", "As", "As", "Ti", "Al", "As", "As", "As", "As", "Ti", "Ti", "Ga", "Ti", "Ti", "Ti", "Ti", "Si", "Si", "Si", "Ti", "Ti", "Ti", "Ti", "Si", "Ti", "Ti", "Ti", "Ti", "Ti", "Ti", "Ti", "Ti", "Si", "Si", "Si", "Si", "Si", "Si", "Si", "Si", "Ti", "Ti", "Ti", "Ti", "Ti", "Ti", "Ti", "Ti"], "cartesian_positions_angstrom": [[1.845, 4.203, -17.032], [-6.419, 5.412, -16.901], [-2.438, 2.601, -16.881], [0.21, 2.216, -16.913], [-2.013, 7.206, -16.85], [-4.683, 7.515, -16.852], [-3.599, 5.059, -16.737], [-0.872, 4.697, -16.737], [3.074, 6.274, -15.521], [-3.69, 9.023, -15.094], [-4.753, 3.772, -14.885], [-6.305, 7.511, -14.964], [0.168, 5.967, -14.822], [-0.264, 3.255, -14.557], [2.064, 4.314, -14.528], [-2.305, 4.776, -14.439], [-2.545, 2.247, -14.235], [-1.935, 7.304, -14.089], [-4.281, 6.371, -14.328], [-7.093, 5.639, -13.566], [-6.125, 8.318, -12.333], [-0.078, 4.386, -12.132], [-3.973, 4.365, -12.101], [-1.895, 8.538, -11.924], [-2.025, 2.951, -11.865], [-3.982, 9.754, -11.869], [-1.974, 7.06, -9.994], [-6.057, 7.163, -10.096], [2.031, 7.014, -10.032], [-0.008, 5.642, -10.009], [-4.06, 5.751, -10.065], [-3.955, 11.311, -9.976], [-2.02, 2.818, -8.047], [-1.986, 8.509, -8.016], [-6.02, 8.494, -8.039], [-4.008, 4.276, -8.067], [0.0, 4.219, -8.02], [-4.005, 9.897, -7.99], [-4.015, 5.667, -6.022], [-2.007, 7.089, -6.022], [4.015, 5.667, -6.022], [-6.022, 7.089, -6.022], [0.0, 5.667, -6.022], [-2.007, 1.422, -6.022], [-2.007, 8.5, -4.015], [2.007, 2.833, -4.015], [-2.007, 2.833, -4.015], [-4.015, 4.245, -4.015], [-4.015, 9.911, -4.015], [0.0, 4.245, -4.015], [-4.015, 5.667, -2.007], [-2.007, 7.089, -2.007], [4.015, 5.667, -2.007], [-6.022, 7.089, -2.007], [0.0, 5.667, -2.007], [-2.007, 1.422, -2.007], [-2.007, 8.5, 0.0], [-6.022, 8.5, 0.0], [-2.007, 2.833, 0.0], [-4.015, 4.245, 0.0], [-4.015, 9.911, 0.0], [0.0, 4.245, 0.0], [-4.015, 5.667, 2.007], [-2.007, 7.089, 2.007], [4.015, 5.667, 2.007], [-6.022, 7.089, 2.007], [0.0, 5.667, 2.007], [-2.007, 1.422, 2.007], [-2.007, 8.5, 4.015], [-6.022, 8.5, 4.015], [-2.007, 2.833, 4.015], [-4.015, 4.245, 4.015], [-4.015, 9.911, 4.015], [0.0, 4.245, 4.015], [-4.015, 5.667, 6.022], [-2.007, 7.089, 6.022], [4.015, 5.667, 6.022], [-6.022, 7.089, 6.022], [0.0, 5.667, 6.022], [-2.007, 1.422, 6.022], [-4.01, 4.229, 8.011], [-4.0, 9.892, 8.014], [-0.03, 4.263, 8.044], [-6.054, 8.539, 8.028], [-2.002, 8.477, 8.019], [-1.993, 2.79, 8.055], [-4.068, 5.807, 9.886], [2.084, 6.887, 9.989], [-0.052, 5.604, 10.128], [-2.009, 7.125, 10.053], [-6.102, 7.206, 10.095], [-3.848, 10.806, 10.298], [-2.353, 2.995, 11.549], [-2.424, 8.773, 11.902], [-4.219, 4.436, 11.924], [-0.243, 4.113, 12.103], [0.026, 1.303, 12.205], [-5.122, 8.146, 12.135], [2.284, 4.456, 13.546], [-6.624, 5.139, 13.717], [-1.94, 6.97, 13.714], [-2.284, 2.029, 13.833], [-2.121, 4.516, 14.036], [-4.312, 6.087, 14.043], [-6.506, 7.786, 14.32], [0.234, 5.775, 14.286], [-0.654, 8.997, 14.392], [-3.741, 8.717, 14.441], [3.41, 6.141, 14.863], [-3.611, 4.81, 16.194], [-0.752, 4.507, 16.24], [-4.765, 7.342, 16.289], [1.975, 4.139, 16.347], [-2.065, 6.965, 16.351], [-6.316, 5.203, 16.373], [-2.339, 2.407, 16.394], [0.371, 2.062, 16.425], [0.313, 6.066, 17.939], [-3.709, 8.901, 17.953], [-0.662, 8.988, 17.944], [3.35, 6.148, 18.036], [-4.171, 6.102, 18.478], [-0.184, 3.296, 18.511], [-2.186, 4.707, 18.418], [-6.185, 7.513, 18.461], [-1.906, 7.145, 18.936], [2.078, 4.29, 18.974], [-2.454, 2.252, 18.975], [-6.432, 5.071, 18.966], [-3.952, 4.281, 20.271], [0.095, 1.482, 20.367], [-0.408, 5.095, 20.316], [-4.471, 7.921, 20.33], [-0.172, 7.524, 20.879], [-4.183, 10.36, 20.863], [-2.199, 8.948, 20.773], [1.862, 6.09, 20.822], [-2.695, 6.132, 21.228], [1.355, 3.338, 21.359], [-1.693, 3.255, 21.294], [-5.711, 6.049, 21.368]]}}], "notes_on_the_results": {"notes": ["in cell 1 the two interfaces together are rich in the semiconductor's anions, as the search could choose among a face's endings and add atoms; a real contact with fewer to draw on could have another barrier", "in its cell the two crystals have mixed, so the interface isn't abrupt: the barrier there is that of the mixed layer found, and not of the contact's own crystal and face, and the interface energy includes the heat of that reaction, as far as this thin cell and short search let it go", "the search could add or remove atoms at the chemical potentials given, as if from a reservoir, and the interface energy includes what that gained; had the two crystals been their only source, with pure elements left over or the alloy's proportions shifted, the same cells would give 1.88 J/m², or less if those elements reacted in turn"]}, "run_times": ["structure search with the learned potential PET-MAD (141 atoms): 1,690 s on 16 vCPUs (AMD EPYC).", "r²SCAN relaxation in our DFT code (141 atoms): 275 s on 16 vCPUs (AMD EPYC).", "r²SCAN single point in our DFT code (141 atoms): 1,183 s on 16 vCPUs (AMD EPYC)."]}